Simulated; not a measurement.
{"property": "charge levels of a point defect", "host": "3C-SiC", "formula": "SiC", "space_group": "F-43m", "defect": "B on a site of Si", "symbol": "B_Si", "method": "The defects' values and the gaps are calculated by DFT, and not measured. The main ones are the hybrid HSE06's, with r²SCAN's beside them where those were obtained. The program is the DFT code, a plane-wave PAW code, at 420 eV, with one mean-value k-point in each supercell. In every functional the cell is held at r²SCAN's lattice, and the host's sites and the distances between them are r²SCAN's. At each charge r²SCAN relaxed many starts in the small cell (sites, bonds made or broken, spins and random moves), and the best of those in the main cell. HSE06 then relaxed the best few at the charges that might be stable, with further starts where a carrier might settle on one atom. In the main cell the lowest states' energies add r²SCAN's change from that k-point to a 2×2×2 mesh. Charged cells have Kumagai and Oba's correction (Phys. Rev. B 89, 195205), by our own code, with the static permittivity. Band edges are the perfect crystal's in the same functional, a hybrid's from a coarse mesh plus r²SCAN's change to a fine one, and they aren't shifted to the measured gap. As a check of the size, r²SCAN's lowest structures were relaxed again in the large cell. There is no spin–orbit coupling, dispersion term or vibrational energy. Each run's spin is collinear and fixed. Open shells with no net spin were tried only on dangling bonds in a covalent crystal, or where some moments had turned over by themselves. Holes on separate anions were mostly tried only with parallel spins, so their net spin is undecided.", "known_error": "Against 60 measured levels of pairs, most of them in Si and none a deep one in an oxide, this method's HSE06 missed by 0.09 eV on average and by at most 0.42, so close levels or spins may be in the wrong order, and 14 of the 60 came out metastable or at or beyond a band's edge. Against 18 measured binding energies HSE06 missed by 0.21 eV on average and by at most 0.74, nearly always binding too strongly. Other functionals' values weren't checked against measurements. Levels in wide-gap oxides and nitrides are probably less sure, since they move with the share of exact exchange. The large cell moved about 95% of r²SCAN's levels and bindings by 0.09 eV or less, though it tends to move a layered host's further. Searching 61 defects again, with three times the random moves, found a lower state in HSE06 for 5 of them, by 0.2 to 0.5 eV, and at 7 of 183 stable charges.", "definitions": "Each charge has the lowest sites, shape and spin that were found for it, so a level may join states on unlike sites. Levels are thermodynamic. Stable charges, structures and unlabelled values are HSE06's. A level at or just beyond an edge is of a localised state, and may lie inside the real gap, above all where HSE06's is too narrow. Another functional's values are for the same charges, from its own valence band, and may lie outside its own gap. They're left out where no such state was obtained in it, or its lowest isn't counted. A state isn't counted if a carrier has over 30% of its weight spread on the far half of the atoms, so shallow, hydrogen-like levels are missing, and such a donor or acceptor shows as charged across the gap. Nor is one in which the host breaks down at an extreme charge, by joining its anions with more holes than the parts bring or by further atoms leaving their sites, though most that have a milder charge's shape do count, as do most pairs with v_O at +2. Such states weren't searched in full. A state's energy is its cell's less the perfect cell's, with its electrons exchanged at the valence band's top and no reservoir for its atoms. Its nearest atoms are in Å from its middle. An atom's moment is the spin in its share of the cell, which can be a neighbour's dangling bond's. A small v is a vacancy.", "notes_with_values_in_HSE06_unless_they_name_another_method": [], "band_gap_eV": {"HSE06": 2.23, "r2SCAN": 1.71}, "stable_charges_in_HSE06": [0, -1], "charge_transition_levels": [{"transition": "(0/-1)", "above_valence_band_eV": {"HSE06": 0.4}, "below_conduction_band_in_HSE06_eV": 1.83}], "levels_at_or_just_beyond_an_edge_in_HSE06": [{"transition": "(+1/0)", "above_valence_band_eV": {"HSE06": 0.01}, "below_conduction_band_in_HSE06_eV": 2.22}], "states": [{"method": "HSE06, with r²SCAN's change to the finer mesh in its energy", "charge": 1, "stable_for_fermi_levels_eV": null, "net_spin_μB": 0, "structure": "One B lies 0.41 Å from a 4-fold site of Si, with 3 C at 1.64 Å.", "energy_eV": {"HSE06": 483.314}, "of_which_Kumagai_Oba_correction_eV": 0.079}, {"method": "HSE06, with r²SCAN's change to the finer mesh in its energy", "charge": 0, "stable_for_fermi_levels_eV": [0.01, 0.4], "net_spin_μB": 1, "structure": "One B lies 0.36 Å from a 4-fold site of Si, with 3 C at 1.65 to 1.66 Å. Its largest moments, in μB, are 0.59 on C.", "energy_eV": {"HSE06": 483.322}, "of_which_Kumagai_Oba_correction_eV": 0, "nearest_atoms": ["B 0.00 0.00 0.00", "C -0.81 -0.81 1.19", "C 1.20 -0.81 -0.81", "C -0.81 1.20 -0.81", "C 1.40 1.40 1.39"]}, {"method": "HSE06, with r²SCAN's change to the finer mesh in its energy", "charge": -1, "stable_for_fermi_levels_eV": [0.4, 2.23], "net_spin_μB": 0, "structure": "One B lies on a 4-fold site of Si, with 4 C at 1.76 to 1.77 Å.", "energy_eV": {"HSE06": 483.718}, "of_which_Kumagai_Oba_correction_eV": 0.203, "nearest_atoms": ["B 0.00 0.00 0.00", "C 1.02 -1.02 -1.02", "C -1.02 1.02 -1.02", "C -1.02 -1.02 1.02", "C 1.02 1.02 1.02"]}], "search": {"charges_tried": [-3, -2, -1, 0, 1, 2, 3], "r2SCAN_relaxations_in_the_small_cell": 246, "r2SCAN_relaxations_in_the_main_cell": 15, "HSE06_relaxations": 6}, "host_crystal": {"lattice": "relaxed in r²SCAN", "primitive_cell_Å": ["2.1781 -2.1781 0.0000", "-2.1781 0.0000 -2.1781", "2.1781 2.1781 0.0000"], "atoms_Å": ["Si 0.0000 0.0000 0.0000", "C 1.0891 -1.0891 -1.0891"], "static_permittivity_in_r2SCAN_xx_yy_zz": [9.8, 9.8, 9.8], "supercells": {"small": {"atoms": 90, "nearest_image_Å": 10.2}, "main": {"atoms": 216, "nearest_image_Å": 13.1, "matrix": [[-3, 0, 3], [-3, 0, -3], [-3, -6, -3]], "k_point": [0.23, -0.23, -0.25]}, "large": {"atoms": 512, "nearest_image_Å": 17.4}}}, "run_times": ["search of many r²SCAN relaxations, four at a time, in the small cell, 7 runs (90 atoms): 238 to 792 s each on 16 vCPUs (AMD EPYC).", "r²SCAN relaxation, in the main cell, 16 runs: 38 to 209 s each on 8 vCPUs (AMD EPYC).", "HSE06 band edges, in the primitive cell (2 atoms): 6 s on 32 vCPUs (AMD EPYC).", "r²SCAN band edges, in the primitive cell, 2 runs (2 atoms): 4 to 17 s each on 32 vCPUs (AMD EPYC).", "HSE06 relaxation, in the main cell, 7 runs: 5 to 14 s each on one H100.", "r²SCAN single point, in the main cell on 2×2×2 k-points, 9 runs: 55 to 145 s each on 16 vCPUs (AMD EPYC).", "r²SCAN single point, in the main cell, 3 runs: 30 to 83 s each on 8 vCPUs (AMD EPYC).", "r²SCAN relaxation, in the large cell, 4 runs: 6 to 10 s each on one H100."]}